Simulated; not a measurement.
{"formula": "TaCrGa", "space_group": "Imma", "property": "orbital make-up of the electronic states", "method": {"name": "r²SCAN, with Löwdin's projections of the states", "program": "our DFT code", "known_error": "In our tests on 61 crystals, our DFT code and VASP agreed within 0.05 eV on a centre and 1 point on a share nine times in ten, but another choice of orbitals often changes a share by 10 to 60% of itself, and typically moves a centre by 0.1 eV, or by 0.3 for an early metal's d and 0.7 for a metal's p."}, "notes": ["Our DFT code projects the states on free atoms' orbitals, made orthogonal by Löwdin's method, and our own script averages over energy, so counts and shares are approximate.", "A shell's centre is the mean energy of the middle 80% of its filled states, over all its element's atoms, and its marks are the means around their 10% and 90% points. Its count includes its share of the bonds, so a formally empty shell has one too.", "Energies are from the Fermi level, and states are counted down to −17 eV. A shell may have gaps between its marks, so its centre is a mean and needn't be a level. Weight in a distant band can pull a mark far out, and the centre too.", "Densities of states are of both spins, and are converged to about 5%, except beside narrow peaks and in dips. Those at the Fermi level are averaged over about 0.1 eV, so beside a steep edge they take in its tail.", "The rest of the states lies in shells that aren't named, such as most elements' outer s, or in no orbital, as between the atoms. Most metals' empty p shells aren't projected on, so their neighbours' counts and shares take in part of that weight.", "These states are calculated without spin–orbit coupling, which would split Ta 5d.", "The remaining notes are on the crystal's structure and ground state.", "r²SCAN puts the magnetic metals Cr, Fe and Co too low in energy beside many of their compounds, so one that has been made can seem unstable, most of all where that element is among its competing phases.", "r²SCAN can give a metal moments that are too large, or that the real one lacks, and can choose the wrong order."], "structure": {"cell": {"a": 4.926, "b": 5.096, "c": 7.099}, "sites": [["Ta", "4e", 0, 0.25, 0.629], ["Cr", "4c", 0.25, 0.25, 0.25], ["Ga", "4a", 0, 0, 0]], "relaxed_in": "r²SCAN", "starting_structure": "a calculated one from the Alexandria database"}, "values": {"filled_shells": {"Ta 5d": {"electrons_per_atom": 4.0, "centre_eV": -1.95, "lower_mark_eV": -5.0, "upper_mark_eV": -0.4}, "Cr 3d": {"electrons_per_atom": 5.1, "centre_eV": -2.15, "lower_mark_eV": -4.1, "upper_mark_eV": -0.6}, "Ga 4s": {"electrons_per_atom": 1.0, "centre_eV": -7.65, "lower_mark_eV": -9.9, "upper_mark_eV": -3.2}, "Ga 4p": {"electrons_per_atom": 2.5, "centre_eV": -3.69, "lower_mark_eV": -7.5, "upper_mark_eV": -1.3}}, "states_at_the_fermi_level_per_eV_per_atom": 0.59, "mean_states_per_eV_per_atom_in_ranges_from_the_fermi_level": {"−1.5 to 0 eV": 0.82, "−0.3 to 0 eV": 0.74, "0 to 0.3 eV": 0.63, "0 to 1.5 eV": 0.62}, "shares_at_the_fermi_level_percent": {"Ta 5d": 47, "Cr 3d": 38, "Ga 4p": 8, "Ga 4s": 1, "the rest": 7}, "states_at_the_fermi_level_per_eV_per_atom_of_its_element": {"Ta 5d": 0.83, "Cr 3d": 0.67, "Ga 4s": 0.011, "Ga 4p": 0.13}}, "ground_state": {"method": "r²SCAN", "program": "our DFT code", "energy_above_hull_meV_per_atom": 77, "magnetic_order": "antiferromagnetic"}, "notes_on_the_results": {"notes": ["Within 1.5 eV of the Fermi level the density of states, per eV and atom and averaged over about 0.1 eV, is highest (1.15) at −0.90 eV. Within 1.5 eV of the Fermi level it is lowest (0.25) at +0.60 eV."]}, "run_times": {"this_property": ["Our DFT code, r²SCAN single point with density of states (12 atoms, 245 k-points, 1,690-point k-mesh for the density of states, spin-polarised): 35 s on 16 vCPUs (AMD EPYC)."]}}